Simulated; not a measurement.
{"formula": "Ni2PtGa", "space_group": "P4/mmm", "property": "plasma frequency and Fermi velocity", "method": {"name": "r²SCAN", "program": "The DFT code and BoltzTraP2 26.3.1", "known_error": "In our tests on 28 metals, its plasma frequencies missed the measured ones by 13% in the median and were mostly too high, most of all in the magnets Fe and FeSn, at 1.7 and 2.6 times the measured."}, "notes": ["BoltzTraP2 interpolated the bands from 900 irreducible k-points. The sums over the Fermi surface are at 300 K, without spin–orbit coupling. The plasma frequency is Drude's, unscreened. All electrons are taken to have one mean free path λ, which isn't calculated. Correlations that make electrons heavier are left out.", "These are the figures of the magnetic order that is given, and can change much with that order.", "The remaining notes are on the crystal's structure and ground state.", "r²SCAN can give a metal moments that are too large, or that the real one lacks, and can choose the wrong order."], "structure": {"cell": {"a": 3.662, "c": 3.727}, "sites": [["Ni", "2e", 0, 0.5, 0.5], ["Pt", "1a", 0, 0, 0], ["Ga", "1c", 0.5, 0.5, 0]], "relaxed_in": "r²SCAN", "starting_structure": "a calculated one from the Materials Project"}, "values": {"plasma_frequency_eV": 4.09, "rms_fermi_velocity_1e5_m_per_s": 4.21, "resistivity_times_mean_free_path_1e-16_ohm_m2": 13.6, "lowest_plasma_frequency_eV": 3.62, "highest_plasma_frequency_eV": 4.31, "resistivity_times_mean_free_path_along_best_axis_1e-16_ohm_m2": 12.6, "resistivity_times_mean_free_path_along_worst_axis_1e-16_ohm_m2": 16.0, "spin_polarisation_of_current_percent": 6}, "ground_state": {"method": "r²SCAN", "program": "dft", "energy_above_hull_meV_per_atom": 0, "magnetic_order": "ferromagnetic"}, "notes_on_the_results": {"notes": ["The plasma frequency is 4.31 eV in the ab plane and 3.62 along c, with a root mean square of 4.09.", "The resistivity times λ is 12.6 × 10⁻¹⁶ Ω m² in the ab plane and 16.0 along c, with a harmonic mean of 13.6.", "The mean plasma frequency is 2.97 eV for the majority spin and 2.81 eV for the minority spin, which add in squares. In these sums the two spins have 0.10 and 0.35 states per eV and atom, with root-mean-square velocities of 6.51 and 3.28 × 10⁵ m/s. With one relaxation time, the current's spin polarisation is 6%, in favour of the majority spin."]}, "run_times": {"this_property": ["r²SCAN single point with band energies (4 atoms, 4,056 k-points, bands at 150 k-points, spin-polarised): 30 s on 4 vCPUs (AMD EPYC).", "r²SCAN single point with band energies, 4 runs (4 atoms, 4,056 k-points, spin-polarised): from 11 s (bands at 320 k-points) to 15 s (bands at 900 k-points) on 16 vCPUs (AMD EPYC), summing to 53 s.", "BoltzTraP2, band interpolation and Boltzmann transport, 3 runs (4 atoms, 12 bands): from 12 s (150 irreducible k-points) to 23 s (900 irreducible k-points) on 4 vCPUs (AMD EPYC), summing to 48 s.", "Together these used 19 vCPU-minutes."]}}